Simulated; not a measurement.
{"series": "Responses to fields and strains: ZrO2 with 4 Y on cation sites and 2 anion vacancies, in a cell of 32 formula units, stress-free", "what_changes": "the dopants' arrangement", "about": "These values are gathered from the members' own records, and the series may have further members that aren't given here. A pair of members is compared in the methods that have both. The methods disagree on it if two put it in opposite orders, each by more than any stated margin, and it's otherwise too close to tell if one is within that margin. Signs are counted likewise. A percentage is null where the mean size is within the margin. Agreement between methods doesn't show that they're right.", "quantities": [{"quantity": "the polar phase's mean static permittivity", "methods_and_checks": ["DFT, for one domain at 0 K, from structures that the learned potential PET-MAD proposed. Each functional has its own relaxations. Against measurements, the static permittivity of stress-free cells in r²SCAN+rVV10 had errors of −31 to +145% (8 values) in HfO2 and its alloys and −11 to +27% (6 values) in ZrO2 and its alloys."], "members": [{"member": "in quasi-random arrangement 1", "note": "Its own record lists a doubt. Of two searches for the stress-free polar phase, before any neutral vacancy was added, the less distorted cell was kept, which lay 15% of the way to another phase or variant. The other, at 28%, was 20 meV per formula unit lower in r²SCAN+rVV10.", "r²SCAN+rVV10": 25.8, "r²SCAN": 26.1, "PBEsol": 26.8, "LDA": 28.2, "HSE06": 25.0}, {"member": "in quasi-random arrangement 2", "note": "In every method the polar cell lies 27 to 31% of the way from the pure phase to the tetragonal phase, so its piezoelectric constants can be far from an undistorted one's. Of two searches for the stress-free polar phase, before any neutral vacancy was added, the less distorted cell was kept, which lay 27% of the way to another phase or variant. The other, at 28%, was 9 meV per formula unit lower in r²SCAN+rVV10.", "r²SCAN+rVV10": 27.8, "r²SCAN": 28.6, "PBEsol": 29.4, "LDA": 29.4, "HSE06": 27.5}, {"member": "in quasi-random arrangement 3", "r²SCAN+rVV10": 25.6, "r²SCAN": 26.2, "PBEsol": 27.1, "LDA": 26.1, "HSE06": 25.3}, {"member": "clustered on neighbouring sites", "note": "In every method the polar cell lies 29 to 31% of the way from the pure phase to the tetragonal phase, so its piezoelectric constants can be far from an undistorted one's.", "r²SCAN+rVV10": 27.9, "r²SCAN": 28.9, "PBEsol": 29.3, "LDA": 28.0, "HSE06": 27.8}, {"member": "filling adjacent cation planes in turn, normal to the polar phase's a axis", "note": "In every method the polar cell lies 34 to 37% of the way from the pure phase to the tetragonal phase, so its piezoelectric constants can be far from an undistorted one's.", "r²SCAN+rVV10": 29.8, "r²SCAN": 31.6, "PBEsol": 30.1, "LDA": 27.0, "HSE06": 31.0}, {"member": "filling adjacent cation planes in turn, normal to the polar phase's b axis", "note": "In every method the polar cell lies 34 to 39% of the way from the pure phase to the tetragonal phase, so its piezoelectric constants can be far from an undistorted one's.", "r²SCAN+rVV10": 27.9, "r²SCAN": 28.1, "PBEsol": 29.2, "LDA": 36.4, "HSE06": 26.8}, {"member": "filling adjacent cation planes in turn, normal to the polar phase's c axis", "note": "In every method the polar cell lies 40 to 41% of the way from the pure phase to the tetragonal phase, so its piezoelectric constants can be far from an undistorted one's. The polar phase's ions don't respond linearly to fields of ±1 MV/cm in r²SCAN+rVV10, so its linear values may hold only for much smaller ones.", "r²SCAN+rVV10": 33.0, "r²SCAN": 30.9, "PBEsol": 33.4, "HSE06": 28.8}], "agreement": {"margin": 0.3, "all methods": {"on_each_member's_sign": {"agree": 7, "disagree": 0}, "on_each_pair's_order": {"agree": 11, "disagree": 7}}, "r²SCAN against r²SCAN+rVV10": {"on_each_member's_sign": {"agree": 7, "disagree": 0}, "on_each_pair's_order": {"agree": 16, "disagree": 1, "too_close_to_tell": 4}, "mean_difference": 0.371, "mean_absolute_difference_as_percent_of_the_mean_size": 3.4, "mean_absolute_difference_in_changes_between_members_as_percent_of_their_mean_size": 45.5}, "PBEsol against r²SCAN+rVV10": {"on_each_member's_sign": {"agree": 7, "disagree": 0}, "on_each_pair's_order": {"agree": 17, "disagree": 0, "too_close_to_tell": 4}, "mean_difference": 1.07, "mean_absolute_difference_as_percent_of_the_mean_size": 3.8, "mean_absolute_difference_in_changes_between_members_as_percent_of_their_mean_size": 21.5}, "HSE06 against r²SCAN+rVV10": {"on_each_member's_sign": {"agree": 7, "disagree": 0}, "on_each_pair's_order": {"agree": 16, "disagree": 1, "too_close_to_tell": 4}, "mean_difference": -0.8, "mean_absolute_difference_as_percent_of_the_mean_size": 4.0, "mean_absolute_difference_in_changes_between_members_as_percent_of_their_mean_size": 61.7}, "LDA against r²SCAN+rVV10": {"on_each_member's_sign": {"agree": 6, "disagree": 0}, "on_each_pair's_order": {"agree": 6, "disagree": 4, "too_close_to_tell": 5}, "mean_difference": 1.72, "mean_absolute_difference_as_percent_of_the_mean_size": 9.6, "mean_absolute_difference_in_changes_between_members_as_percent_of_their_mean_size": 235.4}}}, {"quantity": "the polar phase's e33, in C/m²", "methods_and_checks": ["DFT, for one domain at 0 K, from structures that the learned potential PET-MAD proposed. Each functional has its own relaxations. Signs are for an axis along the polarisation, as counted from the fluorite structure. This quantity wasn't checked against measurements in HfO2 or ZrO2."], "members": [{"member": "in quasi-random arrangement 1", "note": "Its own record lists a doubt. Of two searches for the stress-free polar phase, before any neutral vacancy was added, the less distorted cell was kept, which lay 15% of the way to another phase or variant. The other, at 28%, was 20 meV per formula unit lower in r²SCAN+rVV10.", "r²SCAN": -0.84, "PBEsol": -0.97, "LDA": -0.96}, {"member": "in quasi-random arrangement 2", "note": "In every method the polar cell lies 27 to 31% of the way from the pure phase to the tetragonal phase, so its piezoelectric constants can be far from an undistorted one's. Of two searches for the stress-free polar phase, before any neutral vacancy was added, the less distorted cell was kept, which lay 27% of the way to another phase or variant. The other, at 28%, was 9 meV per formula unit lower in r²SCAN+rVV10.", "r²SCAN": -0.98, "PBEsol": -1.1, "LDA": -1.36}, {"member": "in quasi-random arrangement 3", "r²SCAN": -0.95, "PBEsol": -0.99, "LDA": -0.99, "HSE06": -0.87}, {"member": "clustered on neighbouring sites", "note": "In every method the polar cell lies 29 to 31% of the way from the pure phase to the tetragonal phase, so its piezoelectric constants can be far from an undistorted one's.", "r²SCAN": -0.05, "PBEsol": -0.14, "LDA": -0.22, "HSE06": 0.0}, {"member": "filling adjacent cation planes in turn, normal to the polar phase's a axis", "note": "In every method the polar cell lies 34 to 37% of the way from the pure phase to the tetragonal phase, so its piezoelectric constants can be far from an undistorted one's.", "r²SCAN": -0.65, "PBEsol": -0.69, "LDA": -0.68}, {"member": "filling adjacent cation planes in turn, normal to the polar phase's b axis", "note": "In every method the polar cell lies 34 to 39% of the way from the pure phase to the tetragonal phase, so its piezoelectric constants can be far from an undistorted one's.", "r²SCAN": -0.39, "PBEsol": -0.38, "LDA": 1.37, "HSE06": -0.36}, {"member": "filling adjacent cation planes in turn, normal to the polar phase's c axis", "note": "In every method the polar cell lies 40 to 41% of the way from the pure phase to the tetragonal phase, so its piezoelectric constants can be far from an undistorted one's. The polar phase's ions don't respond linearly to fields of ±1 MV/cm in r²SCAN+rVV10, so its linear values may hold only for much smaller ones.", "r²SCAN": 0.47, "PBEsol": 0.64}]}, {"quantity": "the polar phase's d33 with its plane clamped, in pm/V", "methods_and_checks": ["DFT, for one domain at 0 K, from structures that the learned potential PET-MAD proposed. Each functional has its own relaxations. Signs are for an axis along the polarisation, as counted from the fluorite structure. This quantity wasn't checked against measurements in HfO2 or ZrO2."], "members": [{"member": "in quasi-random arrangement 1", "note": "Its own record lists a doubt. Of two searches for the stress-free polar phase, before any neutral vacancy was added, the less distorted cell was kept, which lay 15% of the way to another phase or variant. The other, at 28%, was 20 meV per formula unit lower in r²SCAN+rVV10.", "r²SCAN": -2.22, "PBEsol": -2.66, "LDA": -2.46, "HSE06": -1.89}, {"member": "in quasi-random arrangement 2", "note": "In every method the polar cell lies 27 to 31% of the way from the pure phase to the tetragonal phase, so its piezoelectric constants can be far from an undistorted one's. Of two searches for the stress-free polar phase, before any neutral vacancy was added, the less distorted cell was kept, which lay 27% of the way to another phase or variant. The other, at 28%, was 9 meV per formula unit lower in r²SCAN+rVV10.", "r²SCAN": -2.65, "PBEsol": -3.1, "LDA": -3.69, "HSE06": -2.19}, {"member": "in quasi-random arrangement 3", "PBEsol": -2.85, "LDA": -2.67, "HSE06": -2.34}, {"member": "clustered on neighbouring sites", "note": "In every method the polar cell lies 29 to 31% of the way from the pure phase to the tetragonal phase, so its piezoelectric constants can be far from an undistorted one's.", "r²SCAN": -0.05, "PBEsol": -0.3, "LDA": -0.5, "HSE06": 0.05}, {"member": "filling adjacent cation planes in turn, normal to the polar phase's a axis", "note": "In every method the polar cell lies 34 to 37% of the way from the pure phase to the tetragonal phase, so its piezoelectric constants can be far from an undistorted one's.", "r²SCAN": -1.81, "PBEsol": -1.87, "LDA": -1.7, "HSE06": -2.26}, {"member": "filling adjacent cation planes in turn, normal to the polar phase's b axis", "note": "In every method the polar cell lies 34 to 39% of the way from the pure phase to the tetragonal phase, so its piezoelectric constants can be far from an undistorted one's.", "r²SCAN": -0.91, "PBEsol": -0.84, "LDA": 6.62, "HSE06": -0.8}, {"member": "filling adjacent cation planes in turn, normal to the polar phase's c axis", "note": "In every method the polar cell lies 40 to 41% of the way from the pure phase to the tetragonal phase, so its piezoelectric constants can be far from an undistorted one's. The polar phase's ions don't respond linearly to fields of ±1 MV/cm in r²SCAN+rVV10, so its linear values may hold only for much smaller ones.", "r²SCAN": 1.54, "PBEsol": 2.16, "HSE06": 1.35}]}, {"quantity": "the tetragonal phase's mean static permittivity", "methods_and_checks": ["DFT, for one domain at 0 K, from structures that the learned potential PET-MAD proposed. Each functional has its own relaxations. Against measurements, the static permittivity of stress-free cells in r²SCAN+rVV10 had errors of −31 to +145% (8 values) in HfO2 and its alloys and −11 to +27% (6 values) in ZrO2 and its alloys."], "members": [{"member": "in quasi-random arrangement 1", "r²SCAN+rVV10": 34.8, "r²SCAN": 35.4, "PBEsol": 38.8, "LDA": 32.2, "HSE06": 33.8}, {"member": "in quasi-random arrangement 2", "r²SCAN+rVV10": 37.0, "r²SCAN": 38.8, "PBEsol": 40.1, "LDA": 34.5, "HSE06": 36.9}, {"member": "in quasi-random arrangement 3", "r²SCAN": 41.7, "PBEsol": 36.1, "LDA": 31.9, "HSE06": 40.2}, {"member": "clustered on neighbouring sites", "r²SCAN+rVV10": 41.7, "r²SCAN": 54.9, "PBEsol": 47.0, "LDA": 35.7, "HSE06": 53.8}, {"member": "filling adjacent cation planes in turn, normal to the polar phase's a axis", "note": "In r²SCAN+rVV10, r²SCAN, PBEsol and HSE06 the tetragonal cell has distorted with the cell's own period, and only 62 to 71% of the Hf and Zr that could have eight bonds keep them. That can halve its permittivity.", "r²SCAN+rVV10": 38.6, "r²SCAN": 41.9, "PBEsol": 41.0, "LDA": 30.6, "HSE06": 35.5}, {"member": "filling adjacent cation planes in turn, normal to the polar phase's b axis", "note": "In every method the tetragonal cell has distorted with the cell's own period, and only 48 to 76% of the Hf and Zr that could have eight bonds keep them. That can halve its permittivity.", "r²SCAN+rVV10": 32.9, "r²SCAN": 34.8, "PBEsol": 36.5, "LDA": 31.2, "HSE06": 28.9}, {"member": "filling adjacent cation planes in turn, normal to the polar phase's c axis", "note": "In r²SCAN+rVV10, r²SCAN, PBEsol and HSE06 the tetragonal cell has distorted with the cell's own period, and only 62 to 71% of the Hf and Zr that could have eight bonds keep them. That can halve its permittivity. In r²SCAN+rVV10 the tetragonal cell would deform if it were wholly free, so its permittivity is only that of a held cell. The other methods weren't tested for that. The tetragonal phase's atoms moved further after its cell was relaxed, which leaves a stress of 0.4 GPa in r²SCAN+rVV10 and 0.4 GPa in PBEsol.", "PBEsol": 33.5, "LDA": 30.6, "HSE06": 32.7}]}, {"quantity": "the monoclinic phase's mean static permittivity", "methods_and_checks": ["DFT, for one domain at 0 K, from structures that the learned potential PET-MAD proposed. Each functional has its own relaxations. Against measurements, the static permittivity of stress-free cells in r²SCAN+rVV10 had errors of −31 to +145% (8 values) in HfO2 and its alloys and −11 to +27% (6 values) in ZrO2 and its alloys."], "members": [{"member": "in quasi-random arrangement 1", "r²SCAN+rVV10": 19.3, "r²SCAN": 19.8, "PBEsol": 20.2, "LDA": 19.0, "HSE06": 19.0}, {"member": "in quasi-random arrangement 2", "r²SCAN+rVV10": 19.0, "r²SCAN": 19.3, "PBEsol": 19.7, "LDA": 18.6, "HSE06": 18.7}, {"member": "in quasi-random arrangement 3", "r²SCAN+rVV10": 19.0, "r²SCAN": 19.4, "PBEsol": 19.8, "LDA": 18.6, "HSE06": 18.7}, {"member": "clustered on neighbouring sites", "r²SCAN+rVV10": 18.9, "r²SCAN": 19.4, "PBEsol": 19.7, "LDA": 18.6, "HSE06": 18.7}, {"member": "filling adjacent cation planes in turn, normal to the polar phase's a axis", "r²SCAN+rVV10": 19.0, "r²SCAN": 19.5, "PBEsol": 19.9, "LDA": 18.7, "HSE06": 18.8}, {"member": "filling adjacent cation planes in turn, normal to the polar phase's b axis", "r²SCAN+rVV10": 19.3, "r²SCAN": 19.7, "PBEsol": 20.1, "LDA": 18.9, "HSE06": 19.0}, {"member": "filling adjacent cation planes in turn, normal to the polar phase's c axis", "r²SCAN+rVV10": 18.8, "r²SCAN": 19.3, "PBEsol": 19.7, "LDA": 18.5, "HSE06": 18.6}], "agreement": {"margin": 0.2, "all methods": {"on_each_member's_sign": {"agree": 7, "disagree": 0}, "on_each_pair's_order": {"agree": 8, "disagree": 0, "too_close_to_tell": 13}}, "r²SCAN against r²SCAN+rVV10": {"on_each_member's_sign": {"agree": 7, "disagree": 0}, "on_each_pair's_order": {"agree": 9, "disagree": 0, "too_close_to_tell": 12}, "mean_difference": 0.443, "mean_absolute_difference_as_percent_of_the_mean_size": 2.3, "mean_absolute_difference_in_changes_between_members_as_percent_of_their_mean_size": 39.1}, "PBEsol against r²SCAN+rVV10": {"on_each_member's_sign": {"agree": 7, "disagree": 0}, "on_each_pair's_order": {"agree": 9, "disagree": 0, "too_close_to_tell": 12}, "mean_difference": 0.829, "mean_absolute_difference_as_percent_of_the_mean_size": 4.4, "mean_absolute_difference_in_changes_between_members_as_percent_of_their_mean_size": 39.1}, "LDA against r²SCAN+rVV10": {"on_each_member's_sign": {"agree": 7, "disagree": 0}, "on_each_pair's_order": {"agree": 9, "disagree": 0, "too_close_to_tell": 12}, "mean_difference": -0.343, "mean_absolute_difference_as_percent_of_the_mean_size": 1.8, "mean_absolute_difference_in_changes_between_members_as_percent_of_their_mean_size": 26.1}, "HSE06 against r²SCAN+rVV10": {"on_each_member's_sign": {"agree": 7, "disagree": 0}, "on_each_pair's_order": {"agree": 8, "disagree": 0, "too_close_to_tell": 13}, "mean_difference": -0.257, "mean_absolute_difference_as_percent_of_the_mean_size": 1.4, "mean_absolute_difference_in_changes_between_members_as_percent_of_their_mean_size": 26.1}}}]}